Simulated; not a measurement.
{"formula": "RhSbP", "space_group": "P2_1/c", "property": "point defect", "of": {"defect": "Se on P's site"}, "method": {"name": "HSE06 supercell at one k-point, with the atoms held where r²SCAN left them after a search in PBEsol, and corrected for its size", "program": "VASP 6.6.1, with our DFT code for the band gap and the permittivities, and pydefect 0.10.1 for the correction"}, "notes": ["Charges from +1 to −1 were calculated, in a supercell of 72 atoms whose images lie 11.5 Å apart. There, at one mean-value k-point, away from Γ, VASP relaxed ten defect structures with PBEsol, and then, with r²SCAN, the best at each charge that the defect held. A relaxation stops, often at its first step in the second functional, once it is predicted to gain under 4 meV more in the first or 8 meV in the second, and that gain is counted. One that runs out of steps may have up to 50 meV left. The size correction (after Kumagai and Oba) uses a static permittivity of 30 to 32 by axis.", "Only the nearest neighbours are listed, so longer bonds may be left out."], "caution": "Some of these results are doubtful; see the notes after them.", "values": {"host_band_gap_eV": 0.73, "stable_charges": [1, 0], "further_charges_may_be_stable": true, "transition_levels": [{"charges": "+1/0", "above_valence_band_eV": null, "below_conduction_band_eV": null}]}, "structure": {"cell": {"a": 6.239, "b": 6.199, "c": 6.256, "beta": 113.52}, "sites": [["Rh", "4e", 0.2058, 0.0158, 0.2032], ["Sb", "4e", 0.3421, 0.6237, 0.1402], ["P", "4e", 0.1488, 0.1364, 0.8273]], "relaxed_in": "r²SCAN", "starting_structure": "a calculated one from the Alexandria database"}, "ground_state": {"method": "r²SCAN", "program": "our DFT code", "energy_above_hull_meV_per_atom": 0, "magnetic_order": "none"}, "notes_on_the_results": {"notes": ["VASP then ran HSE06 on two of the defect's structures and on the perfect cell, with the atoms held. Those are the states that were stable in r²SCAN or might become so, and the hybrid hasn't tested any other charge. The valence-band top is the perfect cell's highest level, moved by r²SCAN's step from its k-point to the true top, and the gap of 0.7 eV is HSE06's by our DFT code. These values leave out spin–orbit coupling, which narrows the ground state's gap by 0.04 eV.", "A carrier that is widely spread in r²SCAN isn't shown to be localised in the hybrid. In so small a cell its exchange with itself and the size correction then make its level too deep, so that isn't settled.", "As the Fermi level rises through the gap, the defect's charge goes from +1 to 0. (+1/0) isn't settled, and came out 0.55 eV above the valence-band top and 0.18 eV below the conduction-band bottom. No negative state was found to be stable in the gap.", "Counting from the valence-band top, the study from r²SCAN's energies, in the same gap, has (+1/0) at 0.61 eV.", "At a charge of +1, it has 3 Rh at 2.42 to 2.45 Å and 1 Sb at 2.64 Å, where P had 3 Rh at 2.35 Å and 1 Sb at 2.56 Å. At a charge of 0, with one unpaired electron and 42% of the atoms' spin on two Rh and one Se, it has 3 Rh at 2.46 Å and 1 Sb at 2.63 Å, where P had 3 Rh at 2.35 Å and 1 Sb at 2.56 Å.", "This method has missed carriers that trap themselves on low-spin Co in its oxides, so it may miss one on Rh here, and a level near a band edge may in truth be deeper. At a charge of −1 the extra electrons spread widely from each of the search's usual starting structures that settled in PBEsol, whose conduction band lies too low. So four distorted starting structures were relaxed again at a k-point where that band lies 0.22 eV higher. None gave a settled structure with those electrons localised in the gap. A DX centre isn't ruled out.", "The remaining notes are on the crystal's structure and ground state.", "Without spin–orbit coupling, a narrow gap in r²SCAN of a compound of Sb, Te, Hg or Tl can be too wide as well as too narrow."], "on_the_method": {"known_error": "Twenty donors' levels were 0.13 eV from measured ones on average, but the eight deeper than 0.1 eV were 0.3 off and the worst 1.2."}}, "run_times": {"this_property": ["Our DFT code, r²SCAN single point (12 atoms, 48 k-points): 12 s on 4 vCPUs (AMD EPYC).", "Our DFT code, HSE06 single point with band energies (12 atoms, 72 k-points, bands at 8 k-points): 3.5 min on 16 vCPUs (AMD EPYC).", "Our DFT code, r²SCAN single point with band energies (12 atoms, 96 k-points, bands at 4 k-points): 10 s on 4 vCPUs (AMD EPYC).", "Our DFT code, r²SCAN DFPT Γ-point phonons, permittivity and Born charges with their ground state (12 atoms, 180 k-points, 900-point k-mesh for the density and further k-points of its own for the field's response): 3.4 min on 16 vCPUs (AMD EPYC).", "pydefect, finite-size charge corrections, 11 runs: 2 to 3 s each on 4 vCPUs (AMD EPYC), summing to 24 s.", "Its runs, timed or not, include those on the perfect crystal, and the semilocal search for the defect's structures."]}}